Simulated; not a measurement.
{"formula": "NbO2F", "space_group": "Cc", "property": "Bader charges", "method": {"name": "r²SCAN, with Bader's analysis of the density", "program": "our DFT code", "known_error": "In our tests on over 100 crystals, our DFT code's and VASP's mean charges of an element differed by 0.01 e in the median, and by about 0.3 e at most, in perchlorates, where our DFT code's match a calculation with all the electrons."}, "notes": ["A Bader charge is not an oxidation state: in a salt it's usually smaller, and in an alloy it also counts how the atoms share the space.", "Our own script averages the atoms' charges, and gives any maximum of the density on a bond between two like atoms of a non-metal or metalloid to those atoms.", "The remaining notes are on the crystal's structure and ground state.", "The gap in r²SCAN is typically 20 to 30% too narrow, by our tests."], "values": {"mean_charges_e": {"Nb": 2.96, "O": -1.1, "F": -0.75}, "mean_basin_volumes_Å3": {"Nb": 9.2, "O": 16.3, "F": 15.1}}, "structure": {"cell": {"a": 9.389, "b": 5.545, "c": 5.595, "beta": 125.55}, "sites": [["Nb", "4a", 0, 0.2183, 0], ["O", "4a", 0.0391, 0.0274, 0.7668], ["O", "4a", 0.2614, 0.3016, 0.2713], ["F", "4a", 0.4859, 0.0246, 0.7671]], "relaxed_in": "r²SCAN", "starting_structure": "a calculated one from the Materials Project"}, "ground_state": {"method": "r²SCAN", "program": "our DFT code", "energy_above_hull_meV_per_atom": 37, "magnetic_order": "none"}, "notes_on_the_results": {"notes": ["The basins leave out 4% of the cell, where the density is under 0.001 electrons per bohr³.", "The remaining notes are on the crystal's structure and ground state.", "The crystal lies 37 meV per atom above another structure of this formula, one from our own calculations in space group P3_121."]}, "run_times": {"this_property": ["Our DFT code, r²SCAN single point with Bader charges (8 atoms, 7×7×7 k-mesh): 24 s on 4 vCPUs (AMD EPYC)."]}}